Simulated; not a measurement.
{"series": "Capture at the levels of Ir_Al in wurtzite AlN", "what_changes": "the charge", "about": "These values are gathered from the members' own records, and the series may have further members that aren't given here. A pair of members is compared in the methods that have both. The methods disagree on it if two put it in opposite orders, each by more than any stated margin, and it's otherwise too close to tell if one is within that margin. Signs are counted likewise. A percentage is null where the mean size is within the margin. Agreement between methods doesn't show that they're right.", "quantities": [{"quantity": "the level above the valence band, in eV", "methods_and_checks": ["DFT, in supercells of 120 to 224 sites, with the screened hybrid HSE06, r²SCAN with 1/ε∞ of exact exchange (DD-r²SCAN), the middle-range hybrid HISS and plain r²SCAN. Each has its own band edges and its own curves, along the line between the two charges' minima. A small v is a vacancy. HSE06's levels passed their lab check, missing 55 measured ones, mostly in Si, Ge and GaN, by 0.13 eV on average (10% of the gap), while HISS's and r²SCAN's failed it. HSE06's differences within a host missed by 0.14 eV, nearly their own mean size, its only three in oxides were about 0.4 eV too shallow, and no gate oxide or silicon nitride was checked."], "members": [{"member": "(+2/+1)", "HSE06": 1.59, "DD-r²SCAN": 1.97, "HISS": 1.88, "r²SCAN": 1.13}, {"member": "(+1/0)", "HSE06": 2.3, "DD-r²SCAN": 2.7, "HISS": 2.62, "r²SCAN": 1.84}, {"member": "(0/-1)", "HSE06": 3.19, "DD-r²SCAN": 3.55, "HISS": 3.56, "r²SCAN": 2.67}, {"member": "(-1/-2)", "note": "Its own record has further notes.", "HSE06": 4.3, "DD-r²SCAN": 4.88, "HISS": 4.95, "r²SCAN": 3.68}, {"member": "(-2/-3)", "note": "Its own record has further notes.", "HSE06": 5.11, "DD-r²SCAN": 5.73, "HISS": 5.78, "r²SCAN": 4.55}, {"member": "(-3/-4)", "note": "Its own record has further notes. It's outside the gap in r²SCAN.", "HSE06": 5.55, "DD-r²SCAN": 6.16, "HISS": 6.27, "r²SCAN": 4.96}], "agreement": {"margin": 0.03, "all methods": {"on_each_member's_sign": {"agree": 6, "disagree": 0}, "on_each_pair's_order": {"agree": 15, "disagree": 0}}, "DD-r²SCAN against HSE06": {"on_each_member's_sign": {"agree": 6, "disagree": 0}, "on_each_pair's_order": {"agree": 15, "disagree": 0}, "mean_difference": 0.492, "mean_absolute_difference_as_percent_of_the_mean_size": 13.4, "mean_absolute_difference_in_changes_between_members_as_percent_of_their_mean_size": 7.4}, "HISS against HSE06": {"on_each_member's_sign": {"agree": 6, "disagree": 0}, "on_each_pair's_order": {"agree": 15, "disagree": 0}, "mean_difference": 0.503, "mean_absolute_difference_as_percent_of_the_mean_size": 13.7, "mean_absolute_difference_in_changes_between_members_as_percent_of_their_mean_size": 11.9}, "r²SCAN against HSE06": {"on_each_member's_sign": {"agree": 6, "disagree": 0}, "on_each_pair's_order": {"agree": 15, "disagree": 0}, "mean_difference": -0.535, "mean_absolute_difference_as_percent_of_the_mean_size": 14.6, "mean_absolute_difference_in_changes_between_members_as_percent_of_their_mean_size": 4.2}}}, {"quantity": "the mean of the two charges' relaxation energies, in eV", "methods_and_checks": ["DFT, in supercells of 120 to 224 sites, with the screened hybrid HSE06, r²SCAN with 1/ε∞ of exact exchange (DD-r²SCAN), the middle-range hybrid HISS and plain r²SCAN. Each has its own band edges and its own curves, along the line between the two charges' minima. A small v is a vacancy. These missed their lab check: 20 in HSE06, mostly in GaN, were too large by 0.17 eV on average (53% of their mean), as an offset and not a factor, though changes within a host were good to 28%."], "members": [{"member": "(+2/+1)", "HSE06": 0.76, "DD-r²SCAN": 0.79, "HISS": 0.83, "r²SCAN": 0.7}, {"member": "(+1/0)", "HSE06": 0.72, "DD-r²SCAN": 0.74, "HISS": 0.79, "r²SCAN": 0.66}, {"member": "(0/-1)", "HSE06": 0.98, "DD-r²SCAN": 0.98, "HISS": 1.05, "r²SCAN": 0.91}, {"member": "(-1/-2)", "note": "Its own record has further notes.", "HISS": 0.97}, {"member": "(-2/-3)", "note": "Its own record has further notes.", "HSE06": 0.79, "DD-r²SCAN": 0.85, "HISS": 0.86, "r²SCAN": 0.78}, {"member": "(-3/-4)", "note": "Its own record has further notes.", "HSE06": 0.86, "DD-r²SCAN": 0.89, "HISS": 0.83, "r²SCAN": 0.85}]}, {"quantity": "the classical barrier to capturing an electron, in eV, where the level is in the gap and the curves give one under 2.5", "methods_and_checks": ["DFT, in supercells of 120 to 224 sites, with the screened hybrid HSE06, r²SCAN with 1/ε∞ of exact exchange (DD-r²SCAN), the middle-range hybrid HISS and plain r²SCAN. Each has its own band edges and its own curves, along the line between the two charges' minima. A small v is a vacancy. These missed their lab check: half of 16 in HSE06 were 0.12 to 2.3 eV where the measured activation energy is under 0.09, so a high one doesn't show that the real capture is slow."], "members": [{"member": "(+2/+1)", "note": "HSE06's is over 2.5."}, {"member": "(+1/0)", "note": "HSE06's and r²SCAN's rest on an extended curve."}, {"member": "(0/-1)"}, {"member": "(-1/-2)", "note": "Its own record has further notes. HSE06's, DD-r²SCAN's, HISS's and r²SCAN's rest on an extended curve.", "HSE06": 0.02, "HISS": 0.08, "r²SCAN": 0.01}, {"member": "(-2/-3)", "note": "Its own record has further notes. DD-r²SCAN's and HISS's rest on an extended curve.", "HSE06": 0.03, "DD-r²SCAN": 0.0, "HISS": 0.0, "r²SCAN": 0.06}, {"member": "(-3/-4)", "note": "Its own record has further notes.", "DD-r²SCAN": 0.05, "HISS": 0.07}]}, {"quantity": "the classical barrier to capturing a hole, in eV, where the level is in the gap and the curves give one under 2.5", "methods_and_checks": ["DFT, in supercells of 120 to 224 sites, with the screened hybrid HSE06, r²SCAN with 1/ε∞ of exact exchange (DD-r²SCAN), the middle-range hybrid HISS and plain r²SCAN. Each has its own band edges and its own curves, along the line between the two charges' minima. A small v is a vacancy. These missed their lab check: half of 16 in HSE06 were 0.12 to 2.3 eV where the measured activation energy is under 0.09, so a high one doesn't show that the real capture is slow."], "members": [{"member": "(+2/+1)", "r²SCAN": 0.08}, {"member": "(+1/0)", "note": "HSE06's, DD-r²SCAN's, HISS's and r²SCAN's rest on an extended curve."}, {"member": "(0/-1)", "note": "HSE06's, DD-r²SCAN's, HISS's and r²SCAN's rest on an extended curve."}, {"member": "(-1/-2)", "note": "Its own record has further notes. HSE06's is over 2.5."}, {"member": "(-2/-3)", "note": "Its own record has further notes. HSE06's is over 2.5."}, {"member": "(-3/-4)", "note": "Its own record has further notes. HSE06's is over 2.5."}]}]}